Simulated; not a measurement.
{"series": "Loss of Br from SbBrZ2 as a radical, in the gas", "what_changes": "the ligand Z, which stays", "about": "These values are gathered from the members' own records, and the series may have further members that aren't given here. A pair of members is compared in the methods that have both. The methods disagree on it if two put it in opposite orders, each by more than any stated margin, and it's otherwise too close to tell if one is within that margin. Signs are counted likewise. A percentage is null where the mean size is within the margin. Agreement between methods doesn't show that they're right.", "quantities": [{"quantity": "the reaction's enthalpy at 298 K, in kJ/mol", "methods_and_checks": ["Single points, in Gaussian bases, on PBE0-D3(BJ) structures, with shared vibrational and spin–orbit terms. CCSD(T) is in a triple-zeta basis, with MP2's correction to quadruple zeta. A member may never have been made. The check that follows covers only the members that are marked as within it. On 36 measured main-group bond enthalpies (nearly all to H, halogens or alkyls, and none of them to Ga or In), ωB97M-V is off by a mean of 10 kJ/mol (3.1%), and passes the marks that were set beforehand."], "members": [{"member": "SbH2Br (Z = H)", "note": "It's within the check.", "ωB97M-V": 254.8, "PBE0-D3(BJ)": 266.9, "r²SCAN-D4": 265.2, "ωB97M(2)": 265.1, "CCSD(T)": 259.2}, {"member": "SbCl2Br (Z = Cl)", "note": "It's within the check.", "ωB97M-V": 261.0, "PBE0-D3(BJ)": 274.5, "r²SCAN-D4": 277.0, "ωB97M(2)": 273.6, "CCSD(T)": 268.5}, {"member": "SbBr3 (Z = Br)", "note": "It's within the check.", "ωB97M-V": 255.3, "PBE0-D3(BJ)": 269.2, "r²SCAN-D4": 271.1, "ωB97M(2)": 268.0, "CCSD(T)": 263.1}], "agreement": {"margin": 4.0, "all methods": {"on_each_member's_sign": {"agree": 3, "disagree": 0}, "on_each_pair's_order": {"agree": 2, "disagree": 0, "too_close_to_tell": 1}}, "PBE0-D3(BJ) against ωB97M-V": {"on_each_member's_sign": {"agree": 3, "disagree": 0}, "on_each_pair's_order": {"agree": 2, "disagree": 0, "too_close_to_tell": 1}, "mean_difference": 13.2, "mean_absolute_difference_as_percent_of_the_mean_size": 5.1, "mean_absolute_difference_in_changes_between_members_as_percent_of_their_mean_size": 29.0}, "r²SCAN-D4 against ωB97M-V": {"on_each_member's_sign": {"agree": 3, "disagree": 0}, "on_each_pair's_order": {"agree": 2, "disagree": 0, "too_close_to_tell": 1}, "mean_difference": 14.1, "mean_absolute_difference_as_percent_of_the_mean_size": 5.5, "mean_absolute_difference_in_changes_between_members_as_percent_of_their_mean_size": 90.3}, "ωB97M(2) against ωB97M-V": {"on_each_member's_sign": {"agree": 3, "disagree": 0}, "on_each_pair's_order": {"agree": 2, "disagree": 0, "too_close_to_tell": 1}, "mean_difference": 11.9, "mean_absolute_difference_as_percent_of_the_mean_size": 4.6, "mean_absolute_difference_in_changes_between_members_as_percent_of_their_mean_size": 38.7}, "CCSD(T) against ωB97M-V": {"on_each_member's_sign": {"agree": 3, "disagree": 0}, "on_each_pair's_order": {"agree": 2, "disagree": 0, "too_close_to_tell": 1}, "mean_difference": 6.57, "mean_absolute_difference_as_percent_of_the_mean_size": 2.6, "mean_absolute_difference_in_changes_between_members_as_percent_of_their_mean_size": 54.8}}}, {"quantity": "the length of the bond that breaks, in Å", "methods_and_checks": ["Relaxed in PBE0-D3(BJ), in the DFT code. On 33 measured gas-phase bond lengths, PBE0-D3(BJ) is off by a mean of 0.009 Å (0.5%), and passes the marks that were set beforehand."], "members": [{"member": "SbH2Br (Z = H)", "PBE0-D3(BJ)": 2.512}, {"member": "SbCl2Br (Z = Cl)", "PBE0-D3(BJ)": 2.489}, {"member": "SbBr3 (Z = Br)", "PBE0-D3(BJ)": 2.494}]}]}